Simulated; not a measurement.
{"formula": "ZrNi2Ga4", "space_group": "Pnma", "property": "orbital make-up of the electronic states", "method": {"name": "r²SCAN, with Löwdin's projections of the states", "program": "our DFT code", "known_error": "In our tests on 61 crystals, our DFT code and VASP agreed within 0.05 eV on a centre and 1 point on a share nine times in ten, but another choice of orbitals often changes a share by 10 to 60% of itself, and typically moves a centre by 0.1 eV, or by 0.3 for an early metal's d and 0.7 for a metal's p."}, "notes": ["Our DFT code projects the states on free atoms' orbitals, made orthogonal by Löwdin's method, and our own script averages over energy, so counts and shares are approximate.", "A shell's centre is the mean energy of the middle 80% of its filled states, over all its element's atoms, and its marks are the means around their 10% and 90% points. Its count includes its share of the bonds, so a formally empty shell has one too.", "Energies are from the Fermi level, and states are counted down to −12 eV, or −17 for Zr 4d, Ga 4s and Ga 4p. A shell may have gaps between its marks, so its centre is a mean and needn't be a level. Weight in a distant band can pull a mark far out, and the centre too.", "Densities of states are of both spins, and are converged to about 5%, except beside narrow peaks and in dips. Those at the Fermi level are averaged over about 0.1 eV, so beside a steep edge they take in its tail.", "The rest of the states lies in shells that aren't named, such as most elements' outer s, or in no orbital, as between the atoms. Most metals' empty p shells aren't projected on, so their neighbours' counts and shares take in part of that weight."], "values": {"filled_shells": {"Zr 4d": {"electrons_per_atom": 3.2, "centre_eV": -2.51, "lower_mark_eV": -6.7, "upper_mark_eV": -0.4}, "Ni 3d": {"electrons_per_atom": 8.9, "centre_eV": -2.22, "lower_mark_eV": -3.6, "upper_mark_eV": -1.2}, "Ga 4s": {"electrons_per_atom": 1.1, "centre_eV": -6.94, "lower_mark_eV": -10.1, "upper_mark_eV": -2.7}, "Ga 4p": {"electrons_per_atom": 2.2, "centre_eV": -3.84, "lower_mark_eV": -8.5, "upper_mark_eV": -0.9}}, "states_at_the_fermi_level_per_eV_per_atom": 0.4, "mean_states_per_eV_per_atom_in_ranges_from_the_fermi_level": {"−1.5 to 0 eV": 0.58, "−0.3 to 0 eV": 0.43, "0 to 0.3 eV": 0.35, "0 to 1.5 eV": 0.29}, "shares_at_the_fermi_level_percent": {"Ga 4p": 33, "Zr 4d": 31, "Ni 3d": 26, "Ga 4s": 5, "the rest": 5}, "states_at_the_fermi_level_per_eV_per_atom_of_its_element": {"Zr 4d": 0.87, "Ni 3d": 0.36, "Ga 4s": 0.035, "Ga 4p": 0.24}}, "structure": {"cell": {"a": 16.291, "b": 4.022, "c": 6.263}, "sites": [["Zr", "4c", 0.1404, 0.25, 0.0058], ["Ni", "4c", 0.2155, 0.25, 0.5244], ["Ni", "4c", 0.4632, 0.25, 0.7442], ["Ga", "4c", 0.0695, 0.25, 0.4875], ["Ga", "4c", 0.3058, 0.25, 0.2245], ["Ga", "4c", 0.316, 0.25, 0.8127], ["Ga", "4c", 0.4667, 0.25, 0.353]], "relaxed_in": "r²SCAN", "starting_structure": "a calculated one from the Alexandria database"}, "ground_state": {"method": "r²SCAN", "program": "our DFT code", "energy_above_hull_meV_per_atom": 34, "magnetic_order": "none"}, "notes_on_the_results": {"notes": ["Within 1.5 eV of the Fermi level the density of states, per eV and atom and averaged over about 0.1 eV, is highest (0.92) at the lower end of that range. Within 1.5 eV of the Fermi level it is lowest (0.14) at +0.90 eV."]}, "run_times": {"this_property": ["Our DFT code, r²SCAN single point with density of states (28 atoms, 162 k-points, 704-point k-mesh for the density of states): 5.8 min on 16 vCPUs (Intel Xeon)."]}}